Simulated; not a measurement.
{"formula": "Cu2(SeO3)2·H2O", "space_group": "P2_1/c", "property": "a calculation that gave no result", "of": {"calculation": "Bader's analysis"}, "method": {"name": "Bader's analysis, for the crystal as relaxed in r²SCAN+U (U = 3 eV on Cu)", "program": "dft"}, "notes": ["The remaining notes are on the crystal's structure and ground state.", "In our tests on ten oxides and oxychlorides of divalent Cu, the gap in r²SCAN with a U missed measured ones by 0.4 eV on average, and was from 1.0 too narrow to 0.4 too wide.", "r²SCAN+U can choose the wrong magnetic order, or give one to a crystal that really has none."], "caution": "The crystal's structure or ground state is in some doubt; see the notes after the results.", "structure": {"cell": {"a": 8.455, "b": 7.471, "c": 10.498, "beta": 111.23}, "sites": [["Cu", "4e", 0.0746, 0.1986, 0.0248], ["Cu", "4e", 0.3415, 0.2085, 0.3896], ["H", "4e", 0.1688, 0.5816, 0.1051], ["H", "4e", 0.2743, 0.7538, 0.0791], ["Se", "4e", 0.0588, 0.5975, 0.7854], ["Se", "4e", 0.4857, 0.0614, 0.1701], ["O", "4e", 0.0298, 0.0187, 0.8792], ["O", "4e", 0.1221, 0.1253, 0.6746], ["O", "4e", 0.1262, 0.1011, 0.3689], ["O", "4e", 0.1627, 0.6967, 0.0585], ["O", "4e", 0.3228, 0.1801, 0.0528], ["O", "4e", 0.3954, 0.0191, 0.2865], ["O", "4e", 0.4606, 0.6473, 0.5969]], "relaxed_in": "r²SCAN+U (U = 3 eV on Cu)", "starting_structure": "a measured one from the Crystallography Open Database"}, "ground_state": {"method": "r²SCAN+U", "program": "dft", "energy_above_hull_meV_per_atom": 0, "magnetic_order": "antiferromagnetic", "kind_of_order_is_decided_in_this_method": false}, "notes_on_the_results": {"notes": ["The DFT code has no result, since this run didn't finish.", "The remaining notes are on the crystal's structure and ground state.", "The magnetic order is undecided, since the lowest states are too close to rank with confidence.", "The gap depends on the order: in r²SCAN+U and on the same k-points, another state, with a net moment of 0.5 μB per formula unit, has a gap that is 0.07 eV narrower."]}, "run_times": {"this_calculation": ["r²SCAN+U single point with Bader charges, stopped by an error, 2 runs (52 atoms, 72 k-points, spin-polarised): 8.0 to 11 min each on 16 vCPUs (AMD EPYC).", "r²SCAN+U single point with Bader charges, stopped by an error (52 atoms, 72 k-points, spin-polarised): 11 min on 32 vCPUs (AMD EPYC).", "Together these used 11 vCPU-hours."]}}